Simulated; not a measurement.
{"formula": "C7H7ClN2", "space_group": "P-1", "property": "effective masses", "method": {"name": "r²SCAN+rVV10 without spin–orbit coupling or phonons, as the bare bands' conductivity masses, averaged over each edge's carriers at 300 K", "program": "The DFT code and BoltzTraP2 26.3.1", "known_error": "We have no test on crystals of molecules, whose masses depend strongly on the functional, and whose real carriers often hop as small polarons."}, "notes": ["A carrier's mass is the harmonic mean over directions.", "The distance to the next band is the least at one k-point, among the states within 0.1 eV of the edge.", "Coordinates of k are in the reciprocal axes of the conventional cell.", "The remaining notes are on the crystal's structure and ground state.", "In a crystal of molecules, the gap in r²SCAN+rVV10 was typically 35 to 45% narrower than by G₀W₀ in our tests."], "values": {"electron_mass_mₑ": 2.6, "electron_masses_by_direction_mₑ": {"at 8° from b": 1.2, "at 13° from the normal to the bc plane": 3.4, "normal to the ab plane": 50}, "electron_density_of_states_mass_mₑ": 2.9, "effective_density_of_conduction_states_at_300_K_per_cm3": 1.2e+20, "conduction_bottom_at": "zone-boundary point k = (0, 0.5, 0)", "distance_to_the_next_conduction_band_eV": 0.05, "hole_mass_mₑ": 2.1, "hole_masses_by_direction_mₑ": {"at 3° from a": 0.86, "at 6° from b": 6.8, "at 3° from the normal to the ab plane": 7.4}, "hole_density_of_states_mass_mₑ": 3.8, "effective_density_of_valence_states_at_300_K_per_cm3": 1.9e+20, "valence_top_at": "near k = (0.5, −0.14, 0.23)", "distance_to_the_next_valence_band_eV": 0.01}, "structure": {"cell": {"a": 4.579, "b": 5.917, "c": 13.069, "alpha": 94.09, "beta": 97.86, "gamma": 98.8}, "sites": [["C", "2i", 0.0497, 0.2619, 0.2008], ["C", "2i", 0.0618, 0.1238, 0.3688], ["C", "2i", 0.1116, 0.7171, 0.6028], ["C", "2i", 0.1193, 0.5737, 0.7732], ["C", "2i", 0.1419, 0.1109, 0.2701], ["C", "2i", 0.2006, 0.5656, 0.6739], ["C", "2i", 0.3746, 0.4015, 0.642], ["H", "2i", -0.0464, 0.2312, 0.0396], ["H", "2i", 0.2606, 0.1216, 0.0867], ["H", "2i", 0.1391, 0.0086, 0.4231], ["H", "2i", 0.1821, 0.7086, 0.527], ["H", "2i", 0.1849, 0.4531, 0.8273], ["H", "2i", 0.2767, -0.0145, 0.2477], ["H", "2i", 0.2675, 0.4094, 0.087], ["N", "2i", 0.1403, 0.2531, 0.0982], ["N", "2i", 0.4857, 0.7293, 0.3879], ["Cl", "2i", 0.4055, 0.7662, 0.075]], "relaxed_in": "r²SCAN+rVV10", "starting_structure": "a measured one from the Crystallography Open Database"}, "ground_state": {"method": "r²SCAN+rVV10", "program": "dft", "energy_above_hull_meV_per_atom": 226, "magnetic_order": "none"}, "notes_on_the_results": {"notes": ["The remaining notes are on the crystal's structure and ground state.", "Its volume ends 6% smaller than in the measured structure from which it began. The calculation leaves out thermal and zero-point expansion."]}, "run_times": {"this_property": ["r²SCAN+rVV10 single point with band energies, 6 runs (34 atoms, 30 k-points): from 8 s (bands at 1 k-point) to 29 s (bands at 320 k-points) on 16 vCPUs, summing to 2.3 min.", "BoltzTraP2, band interpolation and Boltzmann transport (34 atoms, 7 bands, 597 irreducible k-points): 10 s on 4 vCPUs (Intel Xeon).", "Together these used 37 vCPU-minutes."]}}